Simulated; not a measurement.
{"formula": "HfNi2ZnAl4", "space_group": "I4/mmm", "property": "relaxed structure and formation energy", "method": {"name": "r²SCAN", "program": "dft", "known_error": "On alloys and other crystals with few anions or none in our tests, it missed measured formation enthalpies by 0.05 eV per atom and volumes by 1.5% on average. Its competing phases and elements may have used any of our builds. Put on one zero, their energies agreed within 0.13 meV per atom in nine of ten, but about one magnetic run in fifty ended in another state."}, "notes": ["A learned potential took the relaxation's first steps, and DFT finished it. No distortion of lower symmetry was looked for, except any that an order of spins or orbitals brings, so the crystal may be unstable against one.", "The values with spin–orbit coupling rest on a further run, with no atom moved. All the others leave it out.", "The hull is built from a list of measured and predicted phases of these elements, in the same method. Most of those were relaxed by a learned potential and then loosely by DFT, which in a few left the potential's cell as it was.", "In our tests the cohesive energies of 22 transition metals missed by 0.4 eV per atom on average, and a compound carries its elements' errors in proportion.", "The states at the Fermi level are averaged over about 0.1 eV.", "Our list of phases has no other structure of this formula, so none was compared."], "values": {"formation_energy_eV_per_atom": -0.53, "energy_above_hull_meV_per_atom": 41, "cohesive_energy_eV_per_atom": 4.47, "band_gap_eV": 0.0, "states_at_fermi_level_per_eV_per_atom": 0.38, "unenhanced_sommerfeld_coefficient_mJ_per_K2_per_mol_of_atoms": 0.9, "density_g_per_cm3": 6.86, "volume_Å3_per_atom": 14.19, "magnetic_order": "none", "formation_energy_with_spin_orbit_eV_per_atom": -0.53, "band_gap_with_spin_orbit_eV": 0.0, "states_at_fermi_level_with_spin_orbit_per_eV_per_atom": 0.38, "dimensions_of_bonding": 3, "is_polar": false, "nearest_neighbours_Å": {"Ni–Al": 2.39, "Hf–Zn": 2.81}, "neighbours": {"Hf": "4 Zn at 2.81 Å and 8 Al at 2.89 Å [cuboctahedron]", "Ni": "8 Al (4 at 2.39 and 4 at 2.59 Å) and 4 Ni at 2.83 Å [distorted cuboctahedron]", "Zn": "4 Hf at 2.81 Å and 8 Al at 2.89 Å [cuboctahedron]", "Al": "4 Ni (2 at 2.39 and 2 at 2.59 Å), 4 Al at 2.81 Å, 2 Hf at 2.89 Å and 2 Zn at 2.89 Å"}, "shortest_distances_of_other_pairs_Å": {"Hf–Ni": 3.44, "Ni–Zn": 3.77, "Hf–Hf": 3.97, "Zn–Zn": 3.97}, "lowest_mixture_of_other_formulas": [{"formula": "Ni2Al3", "space_group": "P-3m1", "share_of_atoms": 0.45, "formation_energy_eV_per_atom": -0.64, "structure_is_from": "the Materials Project"}, {"formula": "Hf6Ni7Al16", "space_group": "Fm-3m", "share_of_atoms": 0.29, "formation_energy_eV_per_atom": -0.652, "structure_is_by_analogy": true}, {"formula": "HfZn2Al", "space_group": "P4/mmm", "share_of_atoms": 0.22, "formation_energy_eV_per_atom": -0.358, "structure_is_by_analogy": true}, {"formula": "Hf2Zn3Al3", "space_group": "Pmmm", "share_of_atoms": 0.04, "formation_energy_eV_per_atom": -0.4, "structure_is_from": "OQMD"}], "energy_above_that_mixture_meV_per_atom": 41}, "structure": {"cell": {"a": 3.97, "c": 14.41}, "sites": [["Hf", "2a", 0, 0, 0], ["Ni", "4e", 0, 0, 0.2387], ["Zn", "2b", 0, 0, 0.5], ["Al", "8g", 0, 0.5, 0.146]], "relaxed_in": "r²SCAN", "before_relaxation": {"source": "a calculated one, made by putting other elements into a structure from the Materials Project or the Crystallography Open Database and relaxing it with the learned potential PET-OMat", "space_group": "I4/mmm", "cell": {"a": 4.011, "c": 14.425}, "sites": [["Hf", "2a", 0, 0, 0], ["Ni", "4e", 0, 0, 0.2384], ["Zn", "2b", 0, 0, 0.5], ["Al", "8g", 0, 0.5, 0.1458]]}}, "notes_on_the_results": {"notes": ["The formation energy is relative to hcp Hf, ferromagnetic fcc Ni, hcp Zn and fcc Al.", "No lower state came from starting with parallel or opposed spins."]}, "run_times": {"relaxation_and_ground_state": ["r²SCAN single point, 13 runs: from 6 s (8 atoms, 392 k-points, light settings) to 80 s (16 atoms, 288 k-points, spin-polarised, light settings) on 4 vCPUs, summing to 4.7 min.", "r²SCAN relaxation (8 atoms, 400 k-points, 6 steps): 9 s on 4 vCPUs (Intel Xeon 6975P-C).", "r²SCAN single point with band energies (8 atoms, 400 k-points, bands at 172 k-points): 13 s on 4 vCPUs (Intel Xeon 6975P-C).", "r²SCAN single point with density of states (8 atoms, 243 k-points, 1,944-point k-mesh for the density of states): 16 s on 4 vCPUs (Intel Xeon 6975P-C).", "r²SCAN+SOC single point with density of states (8 atoms, 243 k-points, 1,944-point k-mesh for the density of states): 68 s on 4 vCPUs (Intel Xeon Platinum 8375C).", "Together these used 26 vCPU-minutes."]}}